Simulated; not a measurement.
{"formula": "Pt7Cu", "space_group": "Fm-3m", "property": "core-level shift in X-ray photoemission", "of": {"line": "Pt 4f", "reference": "platinum, in space group 225"}, "method": {"name": "r²SCAN without spin–orbit coupling, with a core electron lifted to the Fermi level on one atom in a supercell of 32 atoms, and the valence electrons relaxed (ΔSCF). Our own script subtracts the reference crystal's result", "program": "VASP 6.6.1", "known_error": "In our tests on 43 lines of metals it missed the measured shifts by 0.3 eV on average, and Pd's and Pt's in intermetallics were about 0.6 too high."}, "notes": ["The sites of Pt are numbered as the structure lists them, and a value without a site is the mean over its atoms.", "A positive shift is a higher binding energy than the reference's. The initial-state part is from the level's depth in the ground state, and the screening part is positive where the hole is screened less well than in the reference. Satellites, vibrations and surfaces are left out.", "The level's depth is from the crystal's own cell, and the screening part from two runs of the supercell with the same settings, with the hole and without. There the hole's atom is a species of its own, and the others may have softer PAW files.", "The reference was calculated at its measured structure."], "values": {"binding_energy_from_the_fermi_level_eV": 71.24, "binding_energy_shift_eV": 0.17, "initial_state_part_eV": 0.01, "screening_part_eV": 0.16, "binding_energy_from_the_fermi_level_by_site_eV": {"Pt1": 71.4, "Pt2": 71.21}, "binding_energy_shift_by_site_eV": {"Pt1": 0.33, "Pt2": 0.14}, "initial_state_part_by_site_eV": {"Pt1": 0.22, "Pt2": -0.02}, "screening_part_by_site_eV": {"Pt1": 0.11, "Pt2": 0.16}, "counted_from": "the Fermi level", "reference_counted_from": "the Fermi level"}, "structure": {"cell": {"a": 7.806}, "sites": [["Pt", "4a", 0, 0, 0], ["Pt", "24d", 0, 0.25, 0.25], ["Cu", "4b", 0.5, 0.5, 0.5]], "relaxed_in": "r²SCAN", "starting_structure": "a measured one from the Crystallography Open Database"}, "ground_state": {"method": "r²SCAN", "program": "our DFT code", "energy_above_hull_meV_per_atom": 0, "magnetic_order": "none"}, "run_times": {"this_property": ["VASP, r²SCAN ground state with its core levels, 2 runs: 17 s (1 atom, 24×24×24 k-mesh) and 51 s (8 atoms, 9×9×9 k-mesh) on 16 vCPUs (AMD EPYC).", "VASP, r²SCAN ΔSCF core-level binding energy from a ground state and a core-hole run, 3 runs: from 3.5 min to 9.5 min (both of those: 32 atoms, 54 k-points) on 16 vCPUs (AMD EPYC), summing to 18 min.", "Together these used 5.1 vCPU-hours.", "Its runs, timed or not, include those on its reference."]}}